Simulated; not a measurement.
{"formula": "TiN", "space_group": "P6_3/mmc", "property": "optical response and colour of a metal", "method": {"name": "r²SCAN", "program": "dft", "known_error": "In our tests on 21 metals, its reflectance near 633 nm missed the measured one by 4 percentage points in the median, but by 19 to 28 in copper, TiN and AuAl₂, and in an earlier test by 38 in VN."}, "notes": ["The spectrum is that of independent particles, without local fields or spin–orbit coupling. The free electrons' damping isn't calculated, but taken as 0.1 eV. The transitions between bands are smeared by 0.1 eV, and their lifetimes, which would smooth peaks and dips, are left out.", "A reflectance is a flat surface's at normal incidence, and the colour is that of its mirror reflection in daylight. They and ε are means over polarisations. The film is free-standing and has that mean ε, and the sunlight is AM1.5G. The sphere is far smaller than the wavelength, and a value for a range is a mean over photon energy.", "The lowest plasmon is taken as the first energy at which ε₁ rises through zero with an ε₂ under 2, or under 5 if that zero is sharp. The strongest peak of energy loss can lie far higher."], "values": {"unscreened_plasma_energy_of_free_electrons_eV": 5.61, "least_unscreened_plasma_energy_over_polarisations_eV": 5.24, "polarisation_of_plasmon_and_onset": "along c", "lowest_plasmon_eV": 2.71, "interband_onset_eV": 0.82, "width_of_clear_window_above_plasmon_eV": 0.0, "reflectance_percent": {"450 nm": 38, "550 nm": 61, "633 nm": 63, "650 nm": 62}, "permittivity_at_633_nm": {"ε1": -6.4, "ε2": 13}, "interband_ε2": {"0.5 eV": 9.1, "0.75 eV": 12, "1 eV": 11, "1.25 eV": 24, "1.5 eV": 14, "2 eV": 12, "3 eV": 4.8, "5 eV": 4.4}, "plasmonic_quality_−ε1/ε2_at_633_nm": 0.48, "colour_CIELAB": {"L*": 81, "a*": -4, "b*": 19, "C*": 19}, "sunlight_absorbed_by_an_opaque_piece_percent": 40, "daylight_through_a_10_nm_film_percent": 40, "width_of_hyperbolic_range_eV": 0.0, "absorption_of_a_small_sphere_in_water_um2_per_um3": {"400 to 700 nm": 33, "700 to 1350 nm": 7.2}, "mean_interband_ε2_from_800_to_2500_nm": 14}, "measured": ["Measured on TiN (Fm-3m): plasma energy 7 eV."], "structure": {"cell": {"a": 3.492, "c": 4.212}, "sites": [["Ti", "2c", "1/3", "2/3", 0.25], ["N", "2d", "1/3", "2/3", 0.75]], "relaxed_in": "r²SCAN", "starting_structure": "a calculated one from the Alexandria database"}, "ground_state": {"method": "r²SCAN", "program": "dft", "energy_above_hull_meV_per_atom": 110, "magnetic_order": "none"}, "notes_on_the_results": {"notes": ["The free electrons' plasma energy is 5.61 eV (5.2 across c and 6.3 along c). The plasmon is given for light polarised along c, where the crystal conducts best. That polarisation's ε₁ first rises through zero at 1.08 eV, but with an ε₂ of 13 that is too damped to count as a plasmon. The lowest zero that is sharp, or has little loss, is the plasmon at 2.71 eV. By axis, the lowest plasmons are: none under 8 eV (a zero at 1.51 eV is too damped) across c and 2.71 eV (a zero at 1.08 eV is too damped) along c.", "Up to 8 eV, the mean ε₂ of the transitions between bands has local peaks of 24 at 1.3 eV and 12 at 7.7 eV. For light polarised along c, the ε₂ of the transitions between bands first reaches 1 at 0.82 eV. It is over 1 at the plasmon, so no clear window, in which it would stay under 1, opens there.", "At 633 nm, by axis, ε is −4.7 + 17i across c and −9.7 + 6.0i along c. Depending on the polarisation, it reflects 57% across c and 74% along c, a contrast of 17 points.", "Between 0.5 and 5 eV, a small sphere of it in water absorbs with its most prominent peak at 3.27 eV, where its cross-section for each volume is 65 μm² per μm³ and ε is −2.0 + 3.6i for the polarisation that absorbs most. The sphere's plasmon needs ε₁ near −3.5 and a small ε₂.", "From 2.72 eV to 3.62 eV, ε₁ is negative for one polarisation and positive for another, and that is the widest of several such stretches. But to count as hyperbolic it has to be larger in size than ε₂ in both, and no such range is 0.05 eV wide. Within that stretch it comes nearest at 3.08 eV, where ε is −3.2 + 4.9i across c and 2.5 + 3.8i along c.", "The remaining notes are on the crystal's structure and ground state.", "The crystal lies 110 meV per atom above another structure of this formula, a measured one (COD 1100036) in space group Fm-3m."]}, "run_times": {"this_property": ["r²SCAN single point with independent-particle optics (4 atoms, 1,470 k-points, 44 bands, k·p interpolation between the k-points): 20 s on 4 vCPUs (AMD EPYC)."]}}